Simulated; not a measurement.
{"formula": "Ta2IrTe6", "space_group": "C2/m", "property": "one free layer's structure and bands, and the energy to peel it off the crystal", "method": {"name": "r²SCAN+rVV10", "program": "dft", "known_error": "In our tests its exfoliation energies lay within the wide scatter of measurements for three crystals and 35% under the one measurement for a fourth, and of gapless layers only graphene has been compared, whose work function it put 0.3 eV too low."}, "notes": ["Energies are for each Å² that the layer has in the crystal.", "The layer's values leave out spin–orbit coupling.", "The shortest contact between the crystal's layers is Te–Te.", "The layer was relaxed with about 14 Å of vacuum between its images, keeping its symmetry, and wasn't tested for distortions or unstable vibrations. Its cell is converged to about 0.3% by its stress, with any steps made between relaxations in fixed cells.", "The space group and the ground state are the bulk crystal's, as are the sizes of the errors in the later notes, though their warnings about the method hold for the layer too."], "caution": "Some of these results are doubtful; see the notes after them.", "structure": {"free_layer": {"layer_group_in_its_standard_setting": "c2/m11", "cell": {"a": 3.609, "b": 10.025, "gamma": 100.37}, "columns": ["element", "x", "y", "height_Å"], "atoms": [["Ir", 0.0, 0.0, 0.0], ["Ta", 0.3148, 0.6296, -0.041], ["Ta", 0.6852, 0.3704, 0.041], ["Te", 0.779, 0.5579, -2.041], ["Te", 0.1091, 0.2182, -1.561], ["Te", 0.4383, 0.8767, -1.526], ["Te", 0.5617, 0.1233, 1.526], ["Te", 0.8909, 0.7818, 1.561], ["Te", 0.221, 0.4421, 2.041]], "relaxed_in": "r²SCAN+rVV10"}, "bulk_crystal": {"cell": {"a": 15.069, "b": 3.637, "c": 9.053, "beta": 105.01}, "sites": [["Ir", "2a", 0, 0, 0], ["Ta", "4i", 0.3159, 0, 0.621], ["Te", "4i", 0.1282, 0, 0.5692], ["Te", "4i", 0.1796, 0, 0.133], ["Te", "4i", 0.4948, 0, 0.2085]], "relaxed_in": "r²SCAN+rVV10", "starting_structure": "a calculated one from the Alexandria database"}}, "values": {"exfoliation_energy_meV_per_Å2": 30.6, "exfoliation_energy_meV_per_atom": 126, "exfoliation_energy_from_a_better_stacking_meV_per_Å2": 31.3, "layer_band_gap_eV": 0.0, "layer_states_at_fermi_level_per_eV_per_atom": 0.61, "layer_work_function_eV": 5.1, "layer_magnetic_order": "none", "layer_thickness_between_outermost_nuclei_Å": 4.08, "layer_strain_when_freed_percent": {"least": -3.0, "greatest": -0.8}, "layer_spacing_in_the_crystal_Å": 6.48, "shortest_contact_between_layers_Å": 3.57}, "ground_state": {"method": "r²SCAN+rVV10", "program": "dft", "energy_above_hull_meV_per_atom": 87, "magnetic_order": "none"}, "notes_on_the_results": {"notes": ["By an estimate from runs of rigid layers, the crystal would gain 0.7 meV/Å² by sliding its layers to another stacking."]}, "run_times": {"this_property": ["r²SCAN+rVV10 single point, 17 runs (9 atoms): from 13 s (90 k-points, cell with vacuum) to 51 s (90 k-points, spin-polarised, cell with vacuum) on 16 vCPUs (AMD EPYC), summing to 11 min.", "r²SCAN+rVV10 relaxation in a fixed cell, 7 runs (9 atoms, 90 k-points, cell with vacuum): from 18 s (4 steps) to 29 s (6 steps) on 16 vCPUs (AMD EPYC), summing to 2.7 min.", "r²SCAN+rVV10 single point with band energies (9 atoms, 90 k-points, bands at 96 k-points, cell with vacuum): 25 s on 16 vCPUs (AMD EPYC).", "Together these used 3.7 vCPU-hours."]}}